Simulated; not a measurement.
{"formula": "La3WN5", "space_group": "I4/mcm", "property": "dielectric response", "method": {"name": "r²SCAN perturbation theory, at 0 K", "program": "dft", "known_error": "In our tests against measurements, in r²SCAN, electronic permittivities over 5, in transition metals' compounds, were typically 16% too high (12 crystals)."}, "notes": ["In our tests on crystals that have gaps under 1.5 eV and no Pb or Bi, the electronic permittivity was up to 40% off.", "The indices and the reflectance, at normal incidence, hold well below the gap and above the vibrations, and the polarisability is by Clausius and Mossotti's relation. A single permittivity is a mean over directions, and the single index and the reflectance follow from the mean electronic permittivity. The principal indices are listed lowest first, and the birefringence is their spread.", "Tensors have x along a and y in the plane of a and b, and a Born tensor is that of the atom at its site's listed position, with a row for each direction of the field. An element's sites are numbered in the structure's order.", "The listed frequencies are harmonic, at Γ and transverse, with each degenerate set given once, and a negative one is imaginary. Stability away from Γ wasn't calculated.", "The values leave out spin–orbit coupling."], "caution": "Some of these results are doubtful; see the notes after them.", "structure": {"cell": {"a": 6.953, "c": 11.781}, "sites": [["La", "4a", 0, 0, 0.25], ["La", "8h", 0.1793, 0.6793, 0], ["W", "4b", 0, 0.5, 0.25], ["N", "4c", 0, 0, 0], ["N", "16l", 0.1493, 0.6493, 0.3462]], "relaxed_in": "r²SCAN", "starting_structure": "a calculated one from the Open Quantum Materials Database"}, "values": {"static_permittivity": null, "electronic_permittivity": 8.41, "ionic_permittivity": null, "refractive_index": 2.9, "principal_refractive_indices": [2.871, 2.871, 2.955], "birefringence": 0.084, "reflectance_below_the_gap": 0.237, "electronic_polarisability_Å3_per_formula_unit": 24.2, "static_permittivity_tensor": null, "electronic_permittivity_tensor": [[8.24, 0, 0], [0, 8.24, 0], [0, 0, 8.73]], "born_charges_e": [{"site": "La1", "mean": 3.95, "tensor": [[4.06, 0, 0], [0, 4.06, 0], [0, 0, 3.74]]}, {"site": "La2", "mean": 4.51, "tensor": [[4.42, -0.02, 0], [-0.02, 4.42, 0], [0, 0, 4.68]]}, {"site": "W", "mean": 3.6, "tensor": [[3.16, 0, 0], [0, 3.16, 0], [0, 0, 4.47]]}, {"site": "N1", "mean": -4.32, "tensor": [[-4.49, 0.77, 0], [-0.77, -4.49, 0], [0, 0, -3.98]]}, {"site": "N2", "mean": -3.06, "tensor": [[-2.89, -0.67, -0.92], [-0.67, -2.89, -0.92], [-1.29, -1.29, -3.4]]}], "infrared_active_frequencies_cm-1": [-117, 85, 98, 136, 153, 174, 216, 270, 289, 336, 446, 765, 795], "permittivity_that_each_adds": null, "other_optical_frequencies_cm-1": [-25, 59, 84, 101, 118, 124, 133, 134, 141, 150, 169, 220, 221, 241, 306, 344, 353, 422, 430, 448, 759, 779, 942, 946], "highest_polar_longitudinal_frequency_cm-1": 857}, "ground_state": {"method": "r²SCAN", "program": "dft", "energy_above_hull_meV_per_atom": 26, "magnetic_order": "none"}, "notes_on_the_results": {"notes": ["The least direct gap is only 1.10 eV in r²SCAN, whose gaps are usually too narrow, so the electronic permittivity and the figures that grow with it may be too large. In our tests r²SCAN's ε∞ was 7% above measurement in GaAs, but 29% in Cu₂O, whose band edge has d states.", "The static permittivity is too unsure to count as a result. A vibration at Γ is imaginary, at 117i cm⁻¹, so in r²SCAN the crystal would distort, unless zero-point motion or heat holds it. The ions' response holds only at a minimum. Moving the atoms along the vibration at 117i cm⁻¹ would lower the space group to I4cm. From the electrons and the real vibrations alone, the static permittivity would be 57.7 in the plane of a and b and 22.8 along c, with a mean of 46.0. That leaves out a polar vibration that came out imaginary or at zero, so a real crystal's value may be far higher for a field along that vibration's dipole.", "The lowest optical vibration's kinetic energy is 56% La and 41% N, and the highest one's 100% N.", "By site, the lowest vibration's kinetic energy is 53% La1 and 39% N1.", "The structure's symmetry forbids piezoelectricity.", "The remaining notes are on the crystal's structure and ground state.", "The crystal lies 26 meV per atom above another structure of this formula, one from our own calculations in space group P6_3mc.", "At its size, the gap in r²SCAN is typically 20 to 40% too narrow, by our tests, and can be under half the real one."]}, "run_times": {"this_property": ["r²SCAN DFPT Γ-point phonons, permittivity and Born charges with their ground state (18 atoms, 75 k-points, further k-points of its own for the field's response): 65 s on 16 vCPUs (AMD EPYC)."]}}